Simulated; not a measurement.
{"formula": "Zr2CS", "space_group": "P6_3/mmc", "property": "core-level binding energy in X-ray photoemission", "of": {"line": "Zr 3d5/2"}, "method": {"name": "HSE06 without the valence electrons' spin–orbit coupling, with a core electron lifted to the Fermi level on one atom in a supercell of 72 atoms, and the valence electrons relaxed (ΔSCF)", "program": "dft", "known_error": "In our tests without moments, this calculation in HSE06 put 15 measured lines of elements past Ti too low by 0.4 to 2.8 eV, so only differences between one element's crystals should be set against measurements."}, "notes": ["The energies are the calculation's own, with no measured line to set their scale. In the supercell, the DFT code's search for a lower state of the electrons was off. Satellites, vibrations and surfaces are left out."], "structure": {"cell": {"a": 3.427, "c": 12.2}, "sites": [["Zr", "4f", "1/3", "2/3", 0.6003], ["C", "2a", 0, 0, 0], ["S", "2c", "1/3", "2/3", 0.25]], "relaxed_in": "r²SCAN", "starting_structure": "a measured one from the Crystallography Open Database"}, "values": {"binding_energy_from_the_fermi_level_eV": 178.66, "counted_from": "the Fermi level"}, "ground_state": {"method": "r²SCAN", "program": "dft", "energy_above_hull_meV_per_atom": 0, "magnetic_order": "none"}, "notes_on_the_results": {"notes": ["The same calculation in plain r²SCAN gives 179.98 eV. Part of that difference is the core's own, and alike in all of the element's crystals.", "The energies include +0.12 eV, by which a finer search of the k-points moves their zero in the ground state's own functional."]}, "run_times": {"this_property": ["HSE06 single point (8 atoms, 243 k-points): 18 s on 16 vCPUs (AMD EPYC).", "HSE06 ΔSCF core-level binding energy from a ground state and a spin-polarised core-hole run (72 atoms, 3×3×3 k-mesh): 27 min on 32 vCPUs (AMD EPYC).", "r²SCAN single point (8 atoms, 243 k-points): 6 s on 4 vCPUs (AMD EPYC).", "r²SCAN ΔSCF core-level binding energy from a ground state and a spin-polarised core-hole run (72 atoms, 3×3×3 k-mesh): 3.0 min on 16 vCPUs (AMD EPYC).", "Together these used 15 vCPU-hours."]}}